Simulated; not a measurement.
{"formula": "Mg6MnCrO8", "space_group": "P4/mmm", "property": "orbital make-up of the electronic states", "method": {"name": "r²SCAN+U (U = 1.7 eV on Mn and 1 eV on Cr), with Löwdin's projections of the states", "program": "our DFT code", "known_error": "In our tests on eleven compounds of Cr to Ni, VASP's U, which acts on other orbitals than our DFT code's, gave the d states 1 to 9 points more of the valence edge, in one made the lowest empty state another band's, and moved the d states' centre up by up to 0.4 eV and the anion's p down by up to 0.6 in the five where those were compared, while another choice of orbitals often changes a share by 10 to 60% of itself."}, "notes": ["Our DFT code projects the states on free atoms' orbitals, made orthogonal by Löwdin's method, and our own script averages over energy, so counts and shares are approximate.", "A shell's centre is the mean energy of the middle 80% of its filled states, over all its element's atoms, and its marks are the means around their 10% and 90% points. Its count includes its share of the bonds, so a formally empty shell has one too.", "What a shell has below the lowest energy that is counted, as in the 2s bands of N, O and F, is left out, so its count can be short.", "Energies are from the Fermi level, and states are counted down to −12 eV. A shell may have gaps between its marks, so its centre is a mean and needn't be a level. Weight in a distant band can pull a mark far out, and the centre too.", "The U lowers the filled states of the shell that it acts on and raises the empty ones, so these figures depend on its size.", "Densities of states are of both spins, and are converged to about 5%, except beside narrow peaks and in dips. Those at the Fermi level are averaged over about 0.1 eV, so beside a steep edge they take in its tail.", "The rest of the states lies in shells that aren't named, such as most elements' outer s, or in no orbital, as between the atoms. Most metals' empty p shells aren't projected on, so their neighbours' counts and shares take in part of that weight.", "The remaining notes are on the crystal's structure and ground state.", "r²SCAN+U can choose the wrong magnetic order, or give one to a crystal that really has none."], "caution": "The crystal's structure or ground state is in some doubt; see the notes after the results.", "values": {"filled_shells": {"Mn 3d": {"electrons_per_atom": 5.2, "centre_eV": -5.91, "lower_mark_eV": -8.9, "upper_mark_eV": -3.6}, "Cr 3d": {"electrons_per_atom": 4.5, "centre_eV": -3.66, "lower_mark_eV": -8.1, "upper_mark_eV": -1.1}, "O 2p": {"electrons_per_atom": 5.4, "centre_eV": -7.24, "lower_mark_eV": -9.1, "upper_mark_eV": -5.8}}, "states_at_the_fermi_level_per_eV_per_atom": 0.047, "mean_states_per_eV_per_atom_in_ranges_from_the_fermi_level": {"−1.5 to 0 eV": 0.037, "−0.3 to 0 eV": 0.043, "0 to 0.3 eV": 0.054, "0 to 1.5 eV": 0.14}, "shares_at_the_fermi_level_percent": {"Cr 3d": 64, "O 2p": 17, "the rest": 18}, "states_at_the_fermi_level_per_eV_per_atom_of_its_element": {"Mn 3d": 0.003, "Cr 3d": 0.48, "O 2p": 0.016}}, "structure": {"cell": {"a": 4.295, "c": 8.453}, "sites": [["Mg", "1a", 0, 0, 0], ["Mg", "1b", 0, 0, 0.5], ["Mg", "4i", 0, 0.5, 0.2525], ["Mn", "1c", 0.5, 0.5, 0], ["Cr", "1d", 0.5, 0.5, 0.5], ["O", "2e", 0, 0.5, 0.5], ["O", "2f", 0, 0.5, 0], ["O", "2g", 0, 0, 0.2497], ["O", "2h", 0.5, 0.5, 0.2547]], "relaxed_in": "r²SCAN+U (U = 1.7 eV on Mn and 1 eV on Cr)", "starting_structure": "a calculated one from the Materials Project"}, "ground_state": {"method": "r²SCAN+U", "program": "our DFT code", "energy_above_hull_meV_per_atom": 98, "magnetic_order": "ferromagnetic"}, "notes_on_the_results": {"notes": ["Within 1.5 eV of the Fermi level the density of states, per eV and atom and averaged over about 0.1 eV, is highest (0.24) at the upper end of that range. Within 1.5 eV of the Fermi level it is lowest (0.023) at −0.60 eV.", "The remaining notes are on the crystal's structure and ground state.", "Another structure of this formula, one from the Materials Project in space group P4/mmm too but with its atoms arranged differently, lies 6 meV per atom below the crystal.", "The lowest calculated mixture of competing phases rests on the fitted energy of Mn, with which that metal's compounds are usually off by 0.1 eV for each of its atoms, and seldom by over 0.3. Alloys and other metal-rich compounds of Mn are left out in r²SCAN+U, and one of them might lower the mixture.", "The Cr ions lie on a symmetry axis and, by a rough count from the net moment, may have their d level partly filled, and no run started from a Jahn–Teller distortion that alternates from ion to ion. So r²SCAN+U could have missed a gap that needs such a distortion, or an order of the orbitals or charges.", "The electrons with a U may settle in several states, and this is the lowest that a search found in this cell.", "The crystal comes out as a metal with its U, which suits insulators: a U favours moments, and an order of charges or orbitals that would open a gap can be missed."]}, "run_times": {"this_property": ["Our DFT code, r²SCAN+U single point with density of states (16 atoms, 320 k-points, 1,800-point k-mesh for the density of states, spin-polarised): 33 s on 16 vCPUs (AMD EPYC)."]}}